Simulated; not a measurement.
{"formula": "Ni2Al", "space_group": "Pnma", "property": "orbital make-up of the electronic states", "method": {"name": "r²SCAN, with Löwdin's projections of the states", "program": "our DFT code", "known_error": "In our tests on 61 crystals, our DFT code and VASP agreed within 0.05 eV on a centre and 1 point on a share nine times in ten, but another choice of orbitals often changes a share by 10 to 60% of itself, and typically moves a centre by 0.1 eV, or by 0.3 for an early metal's d and 0.7 for a metal's p."}, "notes": ["Our DFT code projects the states on free atoms' orbitals, made orthogonal by Löwdin's method, and our own script averages over energy, so counts and shares are approximate.", "A shell's centre is the mean energy of the middle 80% of its filled states, over all its element's atoms, and its marks are the means around their 10% and 90% points. Its count includes its share of the bonds, so a formally empty shell has one too.", "Energies are from the Fermi level, and states are counted down to −12 eV, or −17 for Al 3p. A shell may have gaps between its marks, so its centre is a mean and needn't be a level. Weight in a distant band can pull a mark far out, and the centre too.", "Densities of states are of both spins, and are converged to about 5%, except beside narrow peaks and in dips. Those at the Fermi level are averaged over about 0.1 eV, so beside a steep edge they take in its tail.", "The rest of the states lies in shells that aren't named, such as most elements' outer s, or in no orbital, as between the atoms. Most metals' empty p shells aren't projected on, so their neighbours' counts and shares take in part of that weight."], "structure": {"cell": {"a": 5.95, "b": 2.692, "c": 8.454}, "sites": [["Ni", "4c", 0.0989, 0.25, 0.0958], ["Ni", "4c", 0.1499, 0.25, 0.4211], ["Al", "4c", 0.1256, 0.25, 0.7296]], "relaxed_in": "r²SCAN", "starting_structure": "a calculated one from the Alexandria database"}, "values": {"filled_shells": {"Ni 3d": {"electrons_per_atom": 8.9, "centre_eV": -1.94, "lower_mark_eV": -3.7, "upper_mark_eV": -0.6}, "Al 3p": {"electrons_per_atom": 2.5, "centre_eV": -4.37, "lower_mark_eV": -7.9, "upper_mark_eV": -1.5}}, "states_at_the_fermi_level_per_eV_per_atom": 0.57, "mean_states_per_eV_per_atom_in_ranges_from_the_fermi_level": {"−1.5 to 0 eV": 1.49, "−0.3 to 0 eV": 0.69, "0 to 0.3 eV": 0.5, "0 to 1.5 eV": 0.38}, "shares_at_the_fermi_level_percent": {"Ni 3d": 75, "Al 3p": 14, "the rest": 11}, "states_at_the_fermi_level_per_eV_per_atom_of_its_element": {"Ni 3d": 0.65, "Al 3p": 0.23}}, "ground_state": {"method": "r²SCAN", "program": "our DFT code", "energy_above_hull_meV_per_atom": 86, "magnetic_order": "none"}, "notes_on_the_results": {"notes": ["Within 1.5 eV of the Fermi level the density of states, per eV and atom and averaged over about 0.1 eV, is highest (2.70) at −0.65 eV. It stays above half of that from −1.28 to −0.43 eV. Within 1.5 eV of the Fermi level it is lowest (0.24) at +1.40 eV.", "The remaining notes are on the crystal's structure and ground state.", "The crystal lies 86 meV per atom above another structure of this formula, one built by analogy with a form of Pt₂Al, in space group Pmma."]}, "run_times": {"this_property": ["Our DFT code, r²SCAN single point with density of states (12 atoms, 390 k-points, 2,112-point k-mesh for the density of states): 16 s on 16 vCPUs (AMD EPYC)."]}}